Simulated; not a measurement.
{"formula": "LaY4Se6", "space_group": "Cmcm", "property": "Bader charges", "method": {"name": "r²SCAN+rVV10, with Bader's analysis of the density", "program": "our DFT code", "known_error": "In our tests on over 100 crystals, our DFT code's and VASP's mean charges of an element differed by 0.01 e in the median, and by about 0.3 e at most, in perchlorates, where our DFT code's match a calculation with all the electrons."}, "notes": ["Sites are numbered by element in the order of the structure's list, and are given only where an element's atoms differ by 0.05 e or more.", "A Bader charge is not an oxidation state: in a salt it's usually smaller, and in an alloy it also counts how the atoms share the space.", "Our own script averages the atoms' charges, and gives any maximum of the density on a bond between two like atoms of a non-metal or metalloid to those atoms.", "Electrons between the atoms, as in an electride, count as an atom's unless the density has a maximum there."], "structure": {"cell": {"a": 4.055, "b": 13.335, "c": 20.686}, "sites": [["La", "4c", 0, 0.1578, 0.25], ["Y", "8f", 0, 0.0908, 0.6255], ["Y", "8f", 0, 0.3594, 0.5386], ["Se", "4a", 0, 0, 0], ["Se", "4c", 0, 0.822, 0.25], ["Se", "8f", 0, 0.2678, 0.0905], ["Se", "8f", 0, 0.452, 0.6641]], "relaxed_in": "r²SCAN+rVV10", "starting_structure": "a calculated one from the Alexandria database"}, "values": {"mean_charges_e": {"La": 1.8, "Y": 1.76, "Se": -1.48}, "charges_of_unlike_sites_e": {"Y1": 1.81, "Y2": 1.72, "Se1": -1.67, "Se2": -1.28, "Se3": -1.56, "Se4": -1.39}, "mean_basin_volumes_Å3": {"La": 22.1, "Y": 15.8, "Se": 32.4}}, "ground_state": {"method": "r²SCAN+rVV10", "program": "our DFT code", "energy_above_hull_meV_per_atom": 14, "magnetic_order": "none"}, "run_times": {"this_property": ["Our DFT code, r²SCAN+rVV10 single point with Bader charges (22 atoms, 160 k-points): 83 s on 16 vCPUs (Intel Xeon)."]}}